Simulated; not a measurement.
{"formula": "Ba2YRuO6", "space_group": "Fm-3m", "property": "magnetocrystalline anisotropy and orbital moments", "method": {"name": "r²SCAN with spin–orbit coupling, in the projected form, by second variation", "program": "dft", "known_error": "On insulators with first-row d³ or high-spin d⁵ ions in our tests, it missed the measured anisotropy by up to 0.35 meV per magnetic atom. On eight of those in the DFT code, second variation missed by up to 0.13 meV, which was half of that crystal's measured value, and gave the wrong sign for one with a tiny anisotropy. r²SCAN has no unique form for spins that can tilt. On 60 random magnets with small cells, in the DFT code but with older PAW data and coarser k-meshes, the spin–orbit part in its multicollinear form, which we trust less, differed from the projected form's by a median of 21%, and had the other sign for 6. In the projected form, second variation came within 10% of self-consistent runs for 56 of the 58 of those that had both."}, "notes": ["With 4d and 5d ions we have set three insulators against measurements, whose sizes are uncertain by a factor of two or three. For SrRu₂O₆ and NaOsO₃ r²SCAN gave the measured easy axis, but a smaller size, by up to about five times, or fifteen with canting left out. For (NH₄)₂ReF₆, with rubidium standing in for its ammonium, it gave about twice the size that a powder's susceptibility suggests, and the other sign.", "The anisotropy is for 0 K, and includes the dipolar energy. We haven't tested the orbital moments against measurements.", "The remaining notes are on the crystal's structure and ground state.", "r²SCAN can choose the wrong magnetic order, or give one to a crystal that really has none."], "caution": "Some of these results are doubtful; see the notes after them.", "structure": {"cell": {"a": 8.353}, "sites": [["Ba", "8c", 0.25, 0.25, 0.25], ["Y", "4a", 0, 0, 0], ["Ru", "4b", 0.5, 0.5, 0.5], ["O", "24e", 0.2658, 0, 0]], "relaxed_in": "r²SCAN", "starting_structure": "a measured one from the Crystallography Open Database"}, "values": {"anisotropy_constant_MJ_per_m3": 0.11, "anisotropy_energy_meV_per_magnetic_atom": 0.097, "easy_axis": "c", "direction_is_clear_of_the_known_error": false, "orbital_moments_μB": {"spins along c": {"Ru": -0.015, "O": 0.004}, "spins along a": {"Ru": -0.014, "O": 0.004}}}, "ground_state": {"method": "r²SCAN", "program": "dft", "energy_above_hull_meV_per_atom": 0, "magnetic_order": "antiferromagnetic"}, "notes_on_the_results": {"notes": ["In the calculated order, spins are opposed in 2/3 of the Ru–Ru pairs at 5.91 Å and in none at 8.35 Å. The real crystal's pattern can be another.", "Spin–orbit coupling is added to the collinear state by second variation. In r²SCAN the spin moments within atomic spheres are Ru ±1.57, O ±0.11 μB. Without spin–orbit coupling, and on a rough k-mesh, the gap is about 1.0 eV.", "The easy axis comes out as c. Spins at right angles to it, along a, cost 0.097 meV per magnetic atom more, so K = 0.106 MJ/m³. In our tests on insulators semilocal functionals have missed by as much as this K, so which direction is easiest is in some doubt. The order has less symmetry than the crystal, and this is for the domain whose spins are reversed by the shortest step along [011] and kept by that along [110].", "In meV per magnetic atom, the energy along a less that along c is made of +0.107 from spin–orbit coupling in second variation and −0.011 from the dipolar fields between the atoms (without a sample's shape). Half the change in each element's spin–orbit energy is Ba −0.011, Y +0.001, Ru +0.109, O +0.004. That splits what two elements cause together equally between them, and would add up to the first part if second order were exact.", "Orbital moments are means over a site's atoms, projected on orthogonalised (Löwdin) atomic orbitals, in second variation, and positive where parallel to the atom's spin.", "The dipolar part is summed over the spin density of the run without spin–orbit coupling. It leaves out each atom's field on itself, taking an atom to be all the points that lie nearest to it.", "In its projected form, r²SCAN sees the spin density only along the direction that is being tested, so a tilt of the spins away from that direction has no exchange field.", "The finest k-mesh has 512 points, with a smearing of 0.05 eV. The directions are compared by their free energies at that smearing. The PAW data and the cutoff, of 594 eV, are the defaults of the DFT code.", "The remaining notes are on the crystal's structure and ground state.", "Without a U, the gap in r²SCAN of a compound with moments on an open d shell can be several times too narrow.", "The ground state leaves out spin–orbit coupling, which is strong on Ru, and can change or remove the moments, and with them the order and any gap."]}, "run_times": {"this_property": ["r²SCAN single point (20 atoms, 64 k-points, spin-polarised): 40 s on 4 vCPUs (Intel Xeon).", "NumPy and SciPy, dipolar sum over the spin density: 26 s on 4 vCPUs (Intel Xeon).", "r²SCAN single point with force-theorem magnetic anisotropy, continued from the converged state, 2 runs (20 atoms, 64 k-points, spin-polarised): 99 s and 4.7 min (512-point k-mesh for the non-self-consistent bands) on 4 vCPUs (Intel Xeon).", "Together these used 30 vCPU-minutes."]}}